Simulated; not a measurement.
{"material": "amorphous SiO₂/largely crystalline HfO₂ with an oxide layer of 75% Sm and 25% Rb", "family": "dipole layers between amorphous silica and largely crystalline hafnia", "design": {"dopant": "Rb", "codopant": "Sm", "share": 75}, "added_cations_1e14_per_cm2": {"Rb": 1.81, "Sm": 5.44}, "method": "Learned potentials made this structure. NEP89 quenched the two films, and PET-MAD relaxed them, and then, with every mass set to 25 u, melted the middle of the stack at 5000 K, held it at 3200 K for 4.5 ps, cooled it to 1400 K in 9 ps and then to 100 K, and relaxed it. r²SCAN in our DFT code at 500 eV (PAW, Γ point, dipole correction) then relaxed it for up to 12 steps, towards 0.12 eV/Å. Atoms tagged 0 stayed where the potentials put them, and those tagged 2 moved as one body. The undoped stacks' and crystalline oxides' values were calculated beforehand in our DFT code, with the same PAW files. A threshold shift is the vacuum step of a blank, which is the same stack with a layer of HfO₂, less this stack's. The learned potential is poor for open 4f shells, so it melted Y in place of Sm, and only the DFT relaxation tells the two apart. There Sm is trivalent, with its 4f electrons held in the core, so their levels are left out of the gap.", "check_against_measurements": "This method missed its check: for six elements, differences between mean shifts were 0.32 V off, where 0.25 was allowed and predicting no change gives 0.44. That supports a large change's direction, and not its size. The other quantities are unchecked. No measured shift was compared for Rb. No measured shift was compared for Sm.", "limits": "There is no silicon channel, gate metal or fixed charge, and the layer was put at the interface by hand. The potentials have no explicit long-range electrostatics. PET-MAD's energies favour large dipoles more than r²SCAN's do, so it probably exaggerates differences between layers. The slab's free faces can set its gap. The melt's height is fixed by an assumed volume for each oxide, which the added thickness mostly repeats.", "note": "This is one small glass. Its step scatters from glass to glass by 0.6 to 1.2 V, depending on the layer, so only the mean of many is a prediction. A state's shares are as our DFT code divides it among the atoms, and another division would give other shares.", "caution": "Some of these results are doubtful; see the notes after them.", "zero_of_the_shifts": "The blank only adds HfO₂ to HfO₂, which should shift nothing, yet its vacuum step lies 0.26 ± 0.05 V from that of the stack with no layer, for an unknown cause. So the zero of these shifts is unsure by about that much, and those from the blank were mostly more negative than the measured ones.", "threshold_shift_of_all_cells_V": {"mean": -0.799, "standard_error": 0.088, "cells": 126, "mean_from_the_stack_with_no_layer": -0.53}, "r2SCAN": {"vacuum_step_hafnia_less_silica_eV": -1.375, "slab_gap_eV": 4.47, "highest_filled_state_shares": {"O": 0.95, "Si": 0.01, "Hf": 0.02, "Rb": 0.0, "Sm": 0.01}, "lowest_empty_state_shares": {"O": 0.4, "Si": 0.0, "Hf": 0.56, "Rb": 0.0, "Sm": 0.03}, "threshold_shift_V": -0.15, "largest_force_left_eV_per_angstrom": 0.115, "dopants": {"Rb": {"effective_coordination_number": 7.41, "oxygen_bond_angstrom": 3.028, "share_of_its_oxygens_on_Si": 0.67, "share_of_its_oxygens_on_Hf": 0.33}, "Sm": {"effective_coordination_number": 5.07, "oxygen_bond_angstrom": 2.33, "share_of_its_oxygens_on_Si": 0.26, "share_of_its_oxygens_on_Hf": 0.81}}, "Si_O_Si_bridges": 42, "oxygens_on_one_Si": 12, "O_O_bonds": 0}, "structure_from_the_learned_potentials": {"cell_angstrom": [10.5, 10.5, 29.0], "elements": "O Si Si O O O Si O O O O Si O Si Si O Si Si O O O Si Si O O O O O O O O O Si O O O Si Si O O O Si O O O O Si O Si O Si O O O O Si O O Si Si O O Si Si O O Si O Si O O O Hf O O Hf O O Hf O O O Hf Hf Hf O O Hf O O Hf O O Hf O O O Hf O O O O O O Hf Hf O O O O O O O O O O O Hf Hf O O O O O O Hf Hf O O Hf O O Hf Hf Hf O O O O Hf O Hf Hf Hf Rb Sm O O Sm Sm O Sm Rb Sm O O O O Sm O O O", "tags": "110111100111101011111011101101111001010000000011000001100111110010010000122122112221122122111222111111122111211212221221112122122211222221111221111111111111111111", "positions_angstrom": [[1.53, 2.557, 9.512], [1.921, 8.226, 9.288], [0.545, 3.571, 8.735], [9.818, 2.362, 12.731], [10.154, 4.283, 9.908], [7.73, 0.794, 12.296], [2.9, 4.412, 12.834], [4.433, 6.752, 5.148], [5.133, 9.379, 5.644], [10.238, 10.292, 12.356], [4.86, 5.488, 9.398], [10.354, 8.766, 11.65], [1.338, 3.854, 13.443], [8.955, 9.348, 6.785], [6.348, 1.657, 11.913], [5.259, 4.156, 5.204], [2.058, 5.582, 16.291], [0.866, 2.269, 13.328], [2.967, 9.367, 9.592], [3.047, 3.669, 11.374], [8.799, 5.166, 12.001], [8.358, 6.497, 8.038], [3.678, 10.075, 10.844], [2.486, 4.049, 16.653], [1.71, 1.614, 12.129], [4.256, 7.725, 7.586], [8.804, 6.448, 9.594], [0.989, 8.264, 10.596], [6.817, 6.023, 7.962], [6.566, 3.124, 12.532], [0.059, 7.836, 12.937], [8.096, 0.764, 17.642], [5.955, 0.23, 9.375], [9.848, 2.943, 7.761], [9.446, 10.3, 7.999], [3.234, 9.532, 12.283], [4.066, 5.213, 5.582], [2.446, 2.282, 10.825], [5.896, 3.523, 7.614], [5.955, 1.586, 5.689], [10.474, 4.151, 5.472], [6.244, 3.152, 6.069], [1.408, 8.662, 7.822], [2.59, 8.597, 5.581], [10.284, 9.016, 5.859], [8.441, 7.936, 7.359], [8.756, 4.999, 10.404], [9.358, 1.09, 10.277], [6.064, 0.06, 6.303], [7.864, 3.404, 5.882], [1.165, 8.214, 6.289], [2.559, 4.74, 5.135], [1.379, 4.453, 7.638], [7.354, 10.004, 9.223], [3.496, 1.148, 10.437], [1.242, 4.994, 6.086], [0.971, 6.608, 6.118], [2.552, 6.715, 9.218], [9.277, 1.042, 11.904], [8.894, 10.218, 9.513], [6.185, 1.601, 10.258], [7.309, 4.351, 9.809], [9.262, 3.897, 6.546], [3.867, 6.323, 8.375], [5.217, 9.728, 10.427], [5.434, 0.229, 7.802], [4.122, 8.143, 5.987], [9.145, 8.979, 10.554], [6.134, 4.733, 8.676], [9.126, 5.378, 7.188], [7.634, 10.082, 6.145], [3.843, 5.244, 7.181], [6.045, 3.897, 14.308], [5.456, 7.742, 22.049], [5.455, 10.465, 21.855], [3.828, 2.591, 17.13], [8.956, 7.741, 22.047], [7.208, 5.255, 23.81], [3.623, 7.857, 18.637], [4.066, 3.934, 13.823], [8.958, 10.465, 21.856], [0.205, 2.814, 23.86], [8.956, 3.962, 23.437], [9.097, 5.096, 19.701], [4.37, 10.367, 14.157], [3.705, 5.256, 23.81], [8.954, 2.491, 22.047], [6.244, 10.091, 16.987], [3.705, 8.064, 23.862], [7.206, 2.814, 23.865], [8.792, 0.157, 19.489], [4.536, 8.903, 17.126], [2.074, 6.338, 17.829], [8.957, 9.211, 23.439], [0.207, 8.063, 23.862], [0.207, 0.006, 23.813], [2.518, 9.587, 14.834], [2.078, 0.114, 19.659], [7.208, 4.106, 19.011], [5.109, 0.951, 12.655], [8.878, 6.28, 18.047], [5.482, 6.58, 18.17], [0.159, 0.787, 20.024], [0.205, 5.256, 23.81], [1.957, 3.961, 23.437], [7.417, 7.598, 18.55], [5.37, 1.27, 17.972], [3.96, 9.395, 19.826], [7.206, 0.004, 23.812], [3.626, 1.362, 20.269], [4.823, 8.42, 14.094], [8.958, 5.215, 21.853], [6.39, 5.776, 14.346], [1.957, 10.464, 21.855], [5.457, 5.216, 21.854], [5.457, 2.491, 22.05], [7.218, 1.223, 20.264], [5.457, 3.962, 23.437], [7.206, 6.627, 22.337], [5.513, 3.387, 16.265], [3.151, 6.483, 15.484], [9.088, 8.761, 19.036], [1.957, 2.49, 22.047], [8.088, 3.679, 15.209], [3.706, 2.815, 23.863], [3.706, 1.375, 22.338], [5.471, 5.119, 19.629], [7.207, 8.063, 23.864], [1.955, 5.215, 21.854], [1.956, 9.211, 23.438], [6.593, 9.427, 19.081], [2.302, 1.136, 17.892], [0.205, 6.626, 22.336], [5.457, 9.212, 23.439], [0.205, 1.376, 22.337], [1.956, 7.742, 22.046], [3.706, 0.005, 23.813], [10.468, 3.836, 19.241], [0.199, 6.344, 20.149], [1.652, 0.32, 16.057], [4.07, 3.883, 18.938], [7.205, 1.376, 22.339], [3.706, 6.627, 22.336], [5.37, 0.388, 19.834], [8.812, 9.592, 14.685], [2.347, 7.78, 13.598], [3.75, 6.403, 20.146], [0.574, 5.795, 15.625], [1.893, 4.814, 19.592], [0.172, 7.707, 17.85], [6.113, 0.222, 15.18], [7.405, 2.856, 17.213], [5.956, 7.043, 11.746], [9.557, 4.798, 14.015], [7.198, 6.443, 20.232], [0.328, 9.481, 16.605], [1.798, 8.792, 18.852], [7.147, 8.279, 16.63], [5.312, 7.115, 15.673], [2.824, 5.975, 12.606], [0.762, 1.547, 14.746], [3.571, 1.296, 15.593]]}, "structure_after_r2SCAN": {"cell_angstrom": [10.5, 10.5, 29.0], "elements": "O Si Si O O O Si O O O O Si O Si Si O Si Si O O O Si Si O O O O O O O O O Si O O O Si Si O O O Si O O O O Si O Si O Si O O O O Si O O Si Si O O Si Si O O Si O Si O O O Hf O O Hf O O Hf O O O Hf Hf Hf O O Hf O O Hf O O Hf O O O Hf O O O O O O Hf Hf O O O O O O O O O O O Hf Hf O O O O O O Hf Hf O O Hf O O Hf Hf Hf O O O O Hf O Hf Hf Hf Rb Sm O O Sm Sm O Sm Rb Sm O O O O Sm O O O", "tags": "110111100111101011111011101101111001010000000011000001100111110010010000122122112221122122111222111111122111211212221221112122122211222221111221111111111111111111", "positions_angstrom": [[1.527, 2.565, 9.495], [1.914, 8.23, 9.294], [0.545, 3.571, 8.735], [9.891, 2.504, 12.481], [10.163, 4.3, 9.9], [7.77, 0.902, 12.218], [2.977, 4.621, 12.591], [4.433, 6.752, 5.148], [5.133, 9.379, 5.644], [10.246, 10.351, 12.261], [4.867, 5.5, 9.396], [10.266, 8.809, 11.595], [1.482, 4.073, 13.237], [8.955, 9.348, 6.785], [6.379, 1.737, 11.806], [5.259, 4.156, 5.204], [1.905, 5.747, 16.074], [0.89, 2.543, 13.175], [2.976, 9.366, 9.55], [3.188, 3.745, 11.213], [8.717, 5.255, 11.926], [8.358, 6.497, 8.038], [3.679, 10.156, 10.744], [2.27, 4.204, 16.42], [1.814, 1.753, 12.102], [4.256, 7.725, 7.586], [8.818, 6.47, 9.579], [1.006, 8.305, 10.65], [6.817, 6.023, 7.962], [6.575, 3.212, 12.396], [-0.207, 7.847, 12.875], [7.931, 0.752, 17.422], [5.967, 0.263, 9.343], [9.848, 2.943, 7.761], [9.446, 10.3, 7.999], [3.182, 9.693, 12.185], [4.066, 5.213, 5.582], [2.519, 2.357, 10.758], [5.896, 3.523, 7.614], [5.955, 1.586, 5.689], [10.474, 4.151, 5.472], [6.244, 3.152, 6.069], [1.408, 8.662, 7.822], [2.59, 8.597, 5.581], [10.284, 9.016, 5.859], [8.441, 7.936, 7.359], [8.757, 5.009, 10.356], [9.353, 1.125, 10.184], [6.064, 0.06, 6.303], [7.864, 3.404, 5.882], [1.165, 8.214, 6.289], [2.559, 4.74, 5.135], [1.379, 4.453, 7.638], [7.339, 9.994, 9.188], [3.52, 1.206, 10.289], [1.242, 4.994, 6.086], [0.971, 6.608, 6.118], [2.543, 6.723, 9.209], [9.325, 1.142, 11.804], [8.868, 10.246, 9.478], [6.235, 1.654, 10.158], [7.332, 4.343, 9.767], [9.262, 3.897, 6.546], [3.867, 6.323, 8.375], [5.222, 9.779, 10.399], [5.434, 0.229, 7.802], [4.122, 8.143, 5.987], [9.105, 8.989, 10.487], [6.134, 4.733, 8.676], [9.126, 5.378, 7.188], [7.634, 10.082, 6.145], [3.843, 5.244, 7.181], [6.098, 4.008, 14.143], [5.218, 7.888, 21.773], [5.217, 10.611, 21.579], [3.686, 2.765, 16.845], [8.717, 7.887, 21.771], [6.969, 5.401, 23.534], [3.443, 8.011, 18.381], [4.183, 4.323, 13.622], [8.72, 10.611, 21.58], [-0.033, 2.961, 23.584], [8.718, 4.108, 23.161], [8.843, 5.234, 19.439], [4.265, 10.507, 13.976], [3.467, 5.402, 23.534], [8.716, 2.637, 21.771], [6.084, 10.196, 16.752], [3.467, 8.21, 23.586], [6.967, 2.96, 23.59], [8.586, 0.224, 19.287], [4.382, 9.023, 16.87], [1.983, 6.499, 17.587], [8.719, 9.358, 23.163], [-0.032, 8.21, 23.586], [-0.032, 0.152, 23.537], [2.441, 9.713, 14.687], [1.869, 0.253, 19.371], [6.967, 4.249, 18.9], [5.1, 1.068, 12.499], [8.591, 6.361, 17.749], [5.284, 6.71, 17.91], [-0.058, 0.915, 19.754], [-0.034, 5.402, 23.534], [1.718, 4.108, 23.161], [7.206, 7.735, 18.312], [5.21, 1.424, 17.698], [3.729, 9.559, 19.572], [6.967, 0.15, 23.536], [3.401, 1.518, 19.998], [4.845, 8.584, 13.923], [8.719, 5.361, 21.577], [6.763, 5.875, 14.173], [1.718, 10.61, 21.579], [5.218, 5.362, 21.578], [5.218, 2.637, 21.774], [7.003, 1.369, 19.981], [5.218, 4.108, 23.161], [6.967, 6.773, 22.061], [5.368, 3.62, 16.054], [2.973, 6.579, 15.188], [8.882, 8.839, 18.826], [1.718, 2.636, 21.772], [7.969, 3.665, 15.086], [3.468, 2.961, 23.587], [3.467, 1.521, 22.062], [5.244, 5.271, 19.39], [6.968, 8.209, 23.588], [1.717, 5.361, 21.578], [1.718, 9.357, 23.162], [6.366, 9.55, 18.857], [2.148, 1.296, 17.629], [-0.033, 6.772, 22.06], [5.218, 9.358, 23.163], [-0.034, 1.522, 22.061], [1.717, 7.888, 21.77], [3.468, 0.152, 23.538], [10.127, 3.935, 18.865], [-0.041, 6.448, 19.866], [1.509, 0.493, 15.809], [3.896, 4.013, 18.667], [6.967, 1.522, 22.063], [3.467, 6.773, 22.06], [5.146, 0.545, 19.562], [8.594, 9.859, 14.498], [2.171, 7.886, 13.355], [3.545, 6.562, 19.895], [0.387, 6.095, 15.553], [1.662, 4.863, 19.295], [-0.037, 7.821, 17.476], [5.996, 0.46, 15.006], [7.269, 2.904, 17.116], [6.122, 7.229, 11.507], [9.118, 5.33, 14.065], [6.967, 6.608, 19.981], [0.111, 9.712, 16.294], [1.618, 8.959, 18.514], [7.02, 8.41, 16.385], [5.23, 7.118, 15.426], [2.899, 6.164, 12.249], [0.683, 1.836, 14.595], [3.44, 1.508, 15.309]]}, "notes_on_the_results": {"known_limit": "Where our DFT code holds a lanthanide's 4f shell in the core, it uses pslibrary's PAW files with an added f projector. That projector was set by agreement with VASP, so a repeat in VASP isn't wholly independent. "}, "run_times": ["melt and quench of 2 cells with the learned potential PET-MAD, 64 runs (162 atoms): 2,104 to 6,999 s each on 4 vCPUs (AMD EPYC, Intel Xeon).", "r²SCAN relaxation in our DFT code, 127 runs (162 atoms): 196 to 1,359 s each on 16 vCPUs (AMD EPYC, Intel Xeon).", "HSE06 single point in our DFT code, 4 runs (162 atoms): 490 to 1,117 s each on 16 vCPUs (AMD EPYC, Intel Xeon)."]}